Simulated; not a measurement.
{"formula": "Y8Ge3AsTe3", "space_group": "R-3m", "property": "plasma frequency and Fermi velocity", "method": {"name": "r²SCAN+rVV10", "program": "The DFT code and BoltzTraP2 26.3.1", "known_error": "In our tests on 28 metals, its plasma frequencies missed the measured ones by 13% in the median and were mostly too high, most of all in the magnets Fe and FeSn, at 1.7 and 2.6 times the measured."}, "notes": ["BoltzTraP2 interpolated the bands from 65 irreducible k-points. The sums over the Fermi surface are at 300 K, without spin–orbit coupling. The plasma frequency is Drude's, unscreened. All electrons are taken to have one mean free path λ, which isn't calculated. Correlations that make electrons heavier are left out."], "values": {"plasma_frequency_eV": 2.15, "rms_fermi_velocity_1e5_m_per_s": 4.18, "resistivity_times_mean_free_path_1e-16_ohm_m2": 47.7, "lowest_plasma_frequency_eV": 1.95, "highest_plasma_frequency_eV": 2.25, "resistivity_times_mean_free_path_along_best_axis_1e-16_ohm_m2": 44.1, "resistivity_times_mean_free_path_along_worst_axis_1e-16_ohm_m2": 57.3}, "structure": {"cell": {"a": 8.39, "c": 20.894}, "sites": [["Y", "6c", 0, 0, 0.2401], ["Y", "18h", 0.1636, 0.8364, 0.0923], ["Ge", "9d", 0.5, 0, 0.5], ["As", "3b", 0, 0, 0.5], ["Te", "9e", 0.5, 0, 0]], "relaxed_in": "r²SCAN+rVV10", "starting_structure": "a calculated one from the Alexandria database"}, "ground_state": {"method": "r²SCAN+rVV10", "program": "dft", "energy_above_hull_meV_per_atom": 80, "magnetic_order": "none"}, "notes_on_the_results": {"notes": ["The plasma frequency is 2.25 eV in the ab plane and 1.95 along c, with a root mean square of 2.15. On their own k-mesh, these sums have 0.29 states per eV and atom at the Fermi level.", "The resistivity times λ is 44.1 × 10⁻¹⁶ Ω m² in the ab plane and 57.3 along c, with a harmonic mean of 47.7."]}, "run_times": {"this_property": ["r²SCAN+rVV10 single point with band energies, 3 runs (15 atoms, 5×5×5 k-mesh): from 13 s (bands at 32 k-points) to 40 s (bands at 65 k-points) on 16 vCPUs (Intel Xeon), summing to 92 s.", "BoltzTraP2, band interpolation and Boltzmann transport, 2 runs (15 atoms, 4 bands): 3 s (32 irreducible k-points) and 3 s (65 irreducible k-points) on 4 vCPUs (Intel Xeon).", "Together these used 25 vCPU-minutes."]}}